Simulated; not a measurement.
{"title": "On CuCl₂(001), one Cu atom takes 1 SMe₂", "sort": "ligand addition", "process": "A model of a step in thermal atomic layer etching. Materials and reagents are varied systematically, so this pair needn't be a known or workable etch.", "surface": "CuCl₂(001). The reacting atom is one of the top Cu atoms, chosen for its low coordination. It starts with 4 Cl as neighbours, of which no Cl is terminal.", "notation": "Each energy is that of its equation's right side less the left, so it's negative where energy is released. What isn't in square brackets is a gas. SMe₂ is dimethyl sulfide.", "series": [{"series": "On chlorides, heavier halides and chlorinated surfaces, a metal atom takes 1 SMe₂", "what_changes": "the surface", "here": "CuCl₂(001)"}, {"series": "On CuCl₂(001), one Cu atom takes 1 of a neutral base", "what_changes": "the ligand", "here": "SMe₂"}, {"series": "On CuCl₂(001), one Cu atom takes one SMe₂ after another", "what_changes": "their number", "here": 1}], "method": {"slab": "The slab was cut from the crystal, at r²SCAN+rVV10's lattice, as a stoichiometric and nonpolar one whose ending the learned potential PET-MAD chose. Both its sides were relaxed in r²SCAN+rVV10 before its lowest atoms were held. Its ions start in high spin, all parallel. The searches for lower electronic states keep that order, and no Hubbard U is used. For this record DFT relaxed all but the 30 held atoms of the slab's 90 (Cu₃₀Cl₆₀), in a periodic cell of 13.04 by 13.04 Å at 101° (1.67 nm²) that is 27.5 Å high.", "dft": "Plane-wave PAW DFT in our DFT code, with a cutoff of 570 eV (around which the plane waves fade out), the Γ point alone, Gaussian smearing of 0.02 eV and a dipole correction. Each gas is one molecule in a box, at the same cutoff. Structures were converged on r²SCAN+rVV10's own forces, to 0.03 eV/Å unless a doubt says otherwise, by our optimiser, in which a learned potential only chooses the next point. Each energy is then a single point with a search for lower electronic states, magnetic ones included. The values in HSE06-D3(BJ), rev-vdW-DF2 and RPBE are such single points on r²SCAN+rVV10's structures, and not those methods' own minima or saddles. RPBE has no dispersion term, so can put a state that dispersion binds, as it does a large adsorbed molecule, far too high.", "search": "Each changed surface was searched with the potential PET-MAD-S 1.6, learned from r²SCAN without spin, with D3(BJ) added, in 144 to 480 relaxations from random starts, short hot dynamics, ligands placed anew and hops of anions. The lowest forms were then annealed and ranked again by a second learned potential, for further starts. Only forms in which every ligand is whole and bonded to the reacting atom, and no other metal atom has moved by over 1.6 Å, were counted. Those counts include a deeper search, from new starts and with more moves of anions, for the surface without its Cu atom and 2 Cl. The vacancy was also searched without the limit on moves, which gained 0.1 eV at most. Molecules' shapes and spins were searched with the learned potential OrbMol-v2. DFT relaxed the lowest one or few of each, and its own lowest is given. A lower form may exist.", "crystal": "The bulk crystal is CuCl₂ in the space group C2/m, relaxed in r²SCAN+rVV10, with a 7×7×4 mesh of k-points. It starts as a ferromagnet, and its largest moment in μB ends at 0.7 in HSE06-D3(BJ), 0.5 in RPBE, 0.5 in rev-vdW-DF2 and 0.6 in r²SCAN+rVV10."}, "known_errors": ["This sort of step hasn't been checked against measurements on surfaces.", "A search with twice the effort and another seed led DFT to a form of one of the changed surfaces over 0.1 eV lower in 11 of 46 repeated cases (by up to 1.33 eV). Those repeats were made without any deeper search. On halides, slabs with 1.5 to 2.1 times the atoms changed 12 cases' energies by 0.076 eV on average (2.1% of their mean size), and by at most 0.22. VASP, on the same structures and where it found the same total moments, changed 26 cases' energies by 0.035 eV on average (1.3% of their mean size), and by at most 0.18. A finer k-mesh changed 24 cases' energies by 0.007 eV on average (0.2% of their mean size), and by at most 0.08.", "With two or more ligands on the atom, one search alone can miss a far lower form. ", "Molecules and crystals passed our check of the changes between like cases, against measured or tabulated enthalpies, which include the vibrations that these energies lack. r²SCAN+rVV10's mean errors, with their shares of the enthalpies' mean size, were 0.17 eV (5%) for 19 sublimations of halides, 0.10 eV (9%) for 13 gaseous dimers and adducts, 0.31 eV (33%) for 9 gas reactions that each exchange two to four F for Cl (half of it from InF₃ alone) and 0.33 eV (35%) for 4 reactions that form gaseous acetylacetonates. In the first two groups its values mostly lie above the enthalpies. On r²SCAN+rVV10's structures the four shares were 4, 8, 50 and 52% in HSE06-D3(BJ); 11, 10, 39 and 46% in rev-vdW-DF2; 43, 42, 41 and 53% in RPBE; 4, 5, 35 and 24% in ωB97M-V.", "Energies are electronic ones, extrapolated to no smearing, with no zero-point, thermal or entropy terms and no spin–orbit coupling. They hold for this slab and coverage, and the slab's size wasn't varied for this case.", "These are differences between minima. No barrier was calculated, nor any decomposition of the ligands, and each gas is the one written molecule, though some would condense or form larger ones."], "values": [{"quantity": "energy to take up the last ligand", "definition": "[the starting surface] + SMe₂ → [the surface with 1 SMe₂ on its Cu atom]", "eV": {"r²SCAN+rVV10": -0.29, "HSE06-D3(BJ)": -0.17, "rev-vdW-DF2": -0.6, "RPBE": 0.33}, "agreement": "The 3 methods with dispersion agree on the sign, and span 0.43 eV, or 148% of r²SCAN+rVV10's value. RPBE, without dispersion, has the opposite sign to r²SCAN+rVV10."}, {"quantity": "energy for the atom to leave with its ligands", "definition": "[the surface with 1 SMe₂ on its Cu atom] → [the surface without its Cu atom and 2 Cl] + CuCl₂(SMe₂)", "eV": {"r²SCAN+rVV10": 2.44, "HSE06-D3(BJ)": 2.52, "rev-vdW-DF2": 2.22, "RPBE": 0.09}, "agreement": "The 3 methods with dispersion agree on the sign, and span 0.30 eV, or 12% of r²SCAN+rVV10's value. RPBE, without dispersion, has the same sign as r²SCAN+rVV10."}, {"quantity": "energy for the atom to leave as its plain halide", "definition": "[the starting surface] → [the surface without its Cu atom and 2 Cl] + CuCl₂", "eV": {"r²SCAN+rVV10": 3.57, "HSE06-D3(BJ)": 3.71, "rev-vdW-DF2": 2.79, "RPBE": 1.26}, "agreement": "The 3 methods with dispersion agree on the sign, and span 0.92 eV, or 26% of r²SCAN+rVV10's value. RPBE, without dispersion, has the same sign as r²SCAN+rVV10."}, {"quantity": "energy of the whole removal from this site", "definition": "[the starting surface] + SMe₂ → [the surface without its Cu atom and 2 Cl] + CuCl₂(SMe₂)", "eV": {"r²SCAN+rVV10": 2.15, "HSE06-D3(BJ)": 2.35, "rev-vdW-DF2": 1.62, "RPBE": 0.42}, "agreement": "The 3 methods with dispersion agree on the sign, and span 0.73 eV, or 34% of r²SCAN+rVV10's value. RPBE, without dispersion, has the same sign as r²SCAN+rVV10."}, {"quantity": "energy of the whole removal from the bulk crystal", "definition": "[one Cu atom's share of the bulk crystal] + SMe₂ → CuCl₂(SMe₂)", "eV": {"r²SCAN+rVV10": 0.6, "HSE06-D3(BJ)": 0.75, "rev-vdW-DF2": 0.39, "RPBE": -0.31}, "agreement": "The 3 methods with dispersion agree on the sign, and span 0.36 eV, or 60% of r²SCAN+rVV10's value. RPBE, without dispersion, has the opposite sign to r²SCAN+rVV10."}], "notes": ["In 4 of the slabs the program warned of a lower magnetic state than the order that is kept.", "In the search for the surface with 1 SMe₂ on its Cu atom, the learned potential met a form 0.33 eV below its own lowest, in which a ligand was no longer bonded to the reacting atom, and which DFT didn't calculate. That form was passed over, so the state may be metastable.", "In RPBE and rev-vdW-DF2 a slab has next to no gap where r²SCAN+rVV10 gives it one, so those values are less sure.", "HSE06-D3(BJ)'s values are less sure, since the program warned of the surface with 1 SMe₂ on its Cu atom and the surface without its Cu atom and 2 Cl (changed order, lower energy magnetic state).", "rev-vdW-DF2's values are less sure, since the program warned of the starting surface, the surface with 1 SMe₂ on its Cu atom, the surface without its Cu atom and 2 Cl and CuCl₂ (lower energy magnetic state, changed order, unconfirmed state, fractionally occupied shell).", "RPBE's values are less sure, since the program warned of the starting surface, the surface with 1 SMe₂ on its Cu atom, the surface without its Cu atom and 2 Cl and CuCl₂ (lower energy magnetic state, changed order, unconfirmed state, changed orbitals)."], "states": {"about": "All of these are r²SCAN+rVV10's, unless a key names another method. An atom's number is its place in the cell, and a bonded neighbour is any atom within about 1.3 times the sum of the covalent radii. Atoms' moments are Hirshfeld's. A slab's gap and edges are those of the whole thin slab at its k-points, surface states and underside included, so they aren't the material's own. Where a molecule has no bound empty level, its LUMO is a state of its box. The dipole is the whole cell's, and is positive where its positive end is on top. Numbers differ from state to state. Positions are those of the reacting atom, its ligands and their bonded neighbours, or of the atoms around a vacancy, with the vacuum along +z.", "each": [{"state": "the starting surface", "formula": "Cu₃₀Cl₆₀", "bonded_neighbours_Å": {"Cu22": "Cl46 2.28, Cl54 2.28, Cl73 2.28, Cl81 2.28"}, "bonds_that_tie_it_to_the_surface_Å": {"Cu22": [2.28, 2.28, 2.28, 2.28]}, "bader_charges_e": {"Cu22": 1.01}, "moments_muB": {"cell": 30.0, "Cu22": 0.58, "sizes on the other Cu": "0.58 to 0.58"}, "gap_eV": {"r²SCAN+rVV10": 0.87, "HSE06-D3(BJ)": 2.53}, "band_edges_from_the_vacuum_eV": {"r²SCAN+rVV10": {"highest_filled": -7.12, "lowest_empty": -6.25}, "HSE06-D3(BJ)": {"highest_filled": -7.99, "lowest_empty": -5.46}}, "dipole_e_Å": 0.0, "positions_Å": "Cu22 5.84 7.99 13.11; Cl46 7.50 8.77 11.75; Cl54 5.40 6.21 11.75; Cl73 6.27 9.77 14.47; Cl81 4.18 7.21 14.47"}, {"state": "the surface with 1 SMe₂ on its Cu atom", "formula": "Cu₃₀C₂H₆SCl₆₀", "other_starts_relaxed_by_dft_lie_higher_by_eV": [0.0, 0.01, 0.02], "bonded_neighbours_Å": {"Cu22": "Cl73 2.28, Cl55 2.35, Cl46 2.37, Cl81 2.40, S91 2.35"}, "bonds_that_tie_it_to_the_surface_Å": {"Cu22": [2.28, 2.35, 2.37, 2.4]}, "ligands'_bonds_to_metal_atoms_Å": ["SMe₂: S91–Cu22 2.35"], "rise_from_its_starting_place_Å": 1.49, "bader_charges_e": {"Cu22": 0.93, "S91": 0.1, "sum over the ligands": 0.32}, "moments_muB": {"cell": 30.0, "Cu22": 0.53, "S91": 0.19, "sizes on the other Cu": "0.57 to 0.60"}, "gap_eV": {"r²SCAN+rVV10": 0.62, "HSE06-D3(BJ)": 2.3}, "band_edges_from_the_vacuum_eV": {"r²SCAN+rVV10": {"highest_filled": -6.02, "lowest_empty": -5.4}, "HSE06-D3(BJ)": {"highest_filled": -6.91, "lowest_empty": -4.61}}, "dipole_e_Å": 1.02, "positions_Å": "Cu22 6.40 8.07 14.60; Cl46 7.23 8.74 12.49; Cl55 7.91 6.28 14.61; Cl73 6.20 10.31 14.99; Cl81 4.15 7.29 14.29; S91 6.21 7.76 16.92; C92 4.70 8.62 17.42; C93 5.68 6.06 17.18; H94 4.52 8.38 18.46; H95 4.88 9.68 17.30; H96 3.87 8.30 16.79; H97 4.81 5.84 16.57; H98 6.51 5.41 16.90; H99 5.46 5.94 18.24"}, {"state": "SMe₂", "formula": "C₂H₆S", "bader_charges_e": {"S1": 0.01}}, {"state": "the surface without its Cu atom and 2 Cl", "formula": "Cu₂₉Cl₅₈", "other_starts_relaxed_by_dft_lie_higher_by_eV": [0.18, 0.59], "bonded_neighbours_Å": {"Cl53": "Cu24 2.13, Cu10 2.65", "Cl45": "Cu18 2.13, Cu6 2.65", "Cu24": "Cl53 2.13, Cl84 2.23, Cl61 2.26, Cl81 2.55", "Cu18": "Cl45 2.13, Cl69 2.23, Cl39 2.26, Cl70 2.55", "Cu10": "Cl54 2.27, Cl51 2.28, Cl62 2.29, Cl59 2.32, Cl53 2.65", "Cu6": "Cl54 2.27, Cl51 2.28, Cl46 2.29, Cl43 2.32, Cl45 2.65"}, "moments_muB": {"cell": 29.0, "sizes on the other Cu": "0.57 to 0.59"}, "gap_eV": {"r²SCAN+rVV10": 0.5, "HSE06-D3(BJ)": 2.05}, "dipole_e_Å": 0.07, "positions_Å": "Cu6 9.26 7.32 13.03; Cu10 7.19 4.78 13.03; Cu18 7.91 10.75 12.78; Cu24 3.55 5.42 12.78; Cl45 7.45 8.87 11.88; Cl53 5.30 6.25 11.88"}, {"state": "CuCl₂(SMe₂)", "formula": "CuC₂H₆SCl₂", "bonded_neighbours_Å": {"Cu1": "Cl2 2.10, Cl3 2.11, S4 2.24"}, "bader_charges_e": {"Cu1": 0.85, "Cl2": -0.59, "Cl3": -0.59, "S4": 0.11}, "moments_muB": {"molecule": 1.0, "Cu1": 0.52, "S4": 0.19, "Cl2": 0.12, "Cl3": 0.12}, "homo_lumo_gap_eV": {"r²SCAN+rVV10": 1.26, "HSE06-D3(BJ)": 2.73}, "positions_Å": "Cu1 8.25 8.07 7.94; Cl2 8.03 9.29 6.24; Cl3 8.13 6.25 9.00; S4 9.03 9.45 9.52; C5 8.00 9.09 10.96; C6 8.43 11.09 9.09; H7 6.94 9.17 10.70; H8 8.22 8.07 11.25; H9 8.26 9.79 11.75; H10 8.66 11.77 9.91; H11 7.36 11.07 8.88; H12 8.96 11.39 8.19"}, {"state": "CuCl₂", "formula": "CuCl₂", "bonded_neighbours_Å": {"Cu1": "Cl2 2.03, Cl3 2.03"}, "bader_charges_e": {"Cu1": 0.87, "Cl3": -0.43}, "moments_muB": {"molecule": 1.0, "Cu1": 0.49, "Cl2": 0.26, "Cl3": 0.26}}]}, "run_times": ["r²SCAN+rVV10 relaxation in our DFT code, with the learned potential PET-MAD choosing the steps, 12 runs (87 to 99 atoms): 189 to 1,175 s each on 16 vCPUs (AMD EPYC, Intel Xeon).", "r²SCAN+rVV10 single point in our DFT code, with a search for lower electronic states, 12 runs (87 to 99 atoms): 120 to 375 s each on 16 vCPUs (AMD EPYC, Intel Xeon, Intel Xeon 6975P-C).", "search for low forms with the learned potential PET-MAD and D3(BJ), 5 runs (87 to 99 atoms): 1,081 to 1,837 s each on 16 vCPUs (AMD EPYC).", "search for low forms with the learned potential PET-MAD and D3(BJ) (90 atoms): 885 s on 32 vCPUs (Intel Xeon).", "rev-vdW-DF2 single point in our DFT code, with a search for lower electronic states, 4 runs (87 to 99 atoms): 92 to 715 s each on 16 vCPUs (AMD EPYC, Intel Xeon).", "RPBE single point in our DFT code, with a search for lower electronic states, 4 runs (87 to 99 atoms): 75 to 326 s each on 16 vCPUs (AMD EPYC, Intel Xeon).", "HSE06-D3(BJ) single point in our DFT code, with a search for lower electronic states, 3 runs (87 to 90 atoms): 19 to 24 s each on one H200.", "anneals by molecular dynamics, and relaxations with a learned potential, and not DFT, 3 runs (87 to 99 atoms): 73 to 108 s each on one shared H100.", "HSE06-D3(BJ) single point in our DFT code, with a search for lower electronic states (99 atoms): 49 s on one H100.", "search for a molecule's low forms with the learned potential OrbMol-v2, 3 runs (3 to 12 atoms): 11 to 15 s each on 8 vCPUs (AMD EPYC, Intel Xeon).", "r²SCAN+rVV10 relaxation of a molecule in our DFT code, with the learned potential OrbMol-v2 choosing the steps, 3 runs (3 to 12 atoms): 17 to 307 s each on 16 vCPUs (AMD EPYC, Intel Xeon).", "r²SCAN+rVV10 single point of a molecule in our DFT code, with a search for lower electronic states, 2 runs (3 to 9 atoms): 41 to 78 s each on 8 vCPUs (AMD EPYC).", "rev-vdW-DF2 single point of a molecule in our DFT code, with a search for lower electronic states, 2 runs (3 to 9 atoms): 22 to 66 s each on 8 vCPUs (AMD EPYC).", "RPBE single point of a molecule in our DFT code, with a search for lower electronic states, 2 runs (3 to 9 atoms): 12 to 74 s each on 8 vCPUs (AMD EPYC).", "HSE06-D3(BJ) single point of a molecule in our DFT code, with a search for lower electronic states (9 atoms): 29 s on 8 vCPUs (AMD EPYC).", "ωB97M-V single point of a molecule in our DFT code, with a search for lower electronic states (9 atoms): 81 s on 8 vCPUs (AMD EPYC).", "r²SCAN+rVV10 single point of a molecule in our DFT code, with a search for lower electronic states (12 atoms): 58 s on 16 vCPUs (AMD EPYC).", "rev-vdW-DF2 single point of a molecule in our DFT code, with a search for lower electronic states (12 atoms): 69 s on 16 vCPUs (Intel Xeon 6975P-C).", "RPBE single point of a molecule in our DFT code, with a search for lower electronic states (12 atoms): 37 s on 16 vCPUs (Intel Xeon 6975P-C).", "HSE06-D3(BJ) single point of a molecule in our DFT code, with a search for lower electronic states (12 atoms): 11 s on one H100.", "ωB97M-V single point of a molecule in our DFT code, with a search for lower electronic states (12 atoms): 25 s on one H100.", "HSE06-D3(BJ) single point of a molecule in our DFT code, with a search for lower electronic states (3 atoms): 17 s on one H200.", "ωB97M-V single point of a molecule in our DFT code, with a search for lower electronic states (3 atoms): 19 s on one H200.", "r²SCAN+rVV10 single point of the bulk crystal in our DFT code, with a search for lower electronic states (3 atoms): 8 s on 16 vCPUs (AMD EPYC).", "rev-vdW-DF2 single point of the bulk crystal in our DFT code, with a search for lower electronic states (3 atoms): 7 s on 16 vCPUs (AMD EPYC).", "RPBE single point of the bulk crystal in our DFT code, with a search for lower electronic states (3 atoms): 7 s on 16 vCPUs (AMD EPYC).", "HSE06-D3(BJ) single point of the bulk crystal in our DFT code, with a search for lower electronic states (3 atoms): 12 s on one H100."]}